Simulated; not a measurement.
{"formula": "Ag2AlSbSe4", "space_group": "P1", "property": "refractive index and optical absorption", "method": {"name": "r²SCAN+rVV10 by independent particles, moved to HSE06's gap, without excitons, local fields, phonons or spin–orbit coupling", "program": "dft", "known_error": "In our tests on 54 crystals with direct gaps over 1.2 eV, it missed the refractive index measured below the gap by 3% on average, while Abbe numbers were about a quarter too high, and absorption near the edge was often only half the measured."}, "notes": ["Local fields, which are strong in a molecule or a molecular ion, would lower the index most along its bonds, and can halve the birefringence. If p, d or f levels of Sb form a band edge, spin–orbit coupling mixes them, which can brighten a weak or forbidden transition, though not one that parity forbids, and can shrink the spread between polarisations.", "The onsets share the error of HSE06's gap. In our tests on 80 compounds of Cu or Ag, HSE06 missed the measured gap by 0.35 eV on average, and was usually too narrow.", "Coordinates of k are in the reciprocal axes of the conventional cell.", "The remaining notes are on the crystal's structure and ground state.", "r²SCAN+rVV10 puts Cu's and Ag's filled d levels too high, so such a compound's gap is typically 0.6 to 1.1 eV too narrow, and can close."], "caution": "Some of these results are doubtful; see the notes after them.", "values": {"refractive_index_at_long_wavelengths": 2.99, "electronic_permittivity": 8.91, "refractive_index_at_589_nm": 3.69, "refractive_index_at_589_nm_by_polarisation": {"at 23° from c": 3.36, "at 26° from a": 3.39, "at 41° from b": 4.26}, "birefringence_at_long_wavelengths": 0.49, "birefringence_at_589_nm": 0.905, "abbe_number": null, "onset_of_direct_absorption_at_1_per_μm_eV": 1.74, "onset_above_band_gap_eV": 0.37, "onset_of_direct_absorption_at_10_per_μm_eV": 2.36, "direct_absorption_at_589_nm_per_μm": 3.1, "efficiency_of_an_ideal_solar_cell_0.5_μm_thick_by_direct_absorption_percent": 19.9}, "structure": {"cell": {"a": 5.296, "b": 6.348, "c": 6.963, "alpha": 73.33, "beta": 66.5, "gamma": 91.36}, "sites": [["Ag", "1a", 0, 0, 0], ["Ag", "1a", 0.169, 0.7369, 0.5325], ["Al", "1a", 0.4588, 0.4712, 0.0587], ["Sb", "1a", 0.6204, 0.2241, 0.5496], ["Se", "1a", 0.1102, 0.1372, 0.2955], ["Se", "1a", 0.3749, 0.7735, 0.8175], ["Se", "1a", 0.631, 0.6264, 0.2638], ["Se", "1a", 0.8324, 0.3437, 0.7946]], "relaxed_in": "r²SCAN+rVV10", "starting_structure": "a calculated one from the Alexandria database"}, "ground_state": {"method": "r²SCAN+rVV10", "program": "dft", "energy_above_hull_meV_per_atom": 86, "magnetic_order": "none"}, "notes_on_the_results": {"notes": ["Every transition is moved up by 0.48 eV, which makes the least direct gap 1.72 eV, as in HSE06. The band gap in HSE06 is 1.37 eV, and without phonons nothing is absorbed between the two.", "The transition across r²SCAN+rVV10's least direct gap, at a point near k = (0.01, 0.01, 0.08), is weak: its Kane energy 2|p|²/m is 0.45 eV, as a mean over polarisations. The first transition at that point whose mean Kane energy is 1 eV or more lies 1.34 eV higher.", "Some polarisation reaches 1 per μm at 1.72 eV, and at 2.11 eV all of them do, a spread of 0.39 eV. The first polarisation lies at 58° from c and the last at 34° from a, 81° apart.", "Up to 9 eV, the mean ε₂, smoothed by 0.1 eV, has peaks of 13 at 3.2 eV and 8.2 at 6.2 eV.", "Light of 589 nm lies above the direct gap, so the index there is the real part of a complex one, which we haven't tested and which can change fast with the wavelength. The mean index rises by 0.5697 from 656 to 486 nm, for an Abbe number of 4.7, which doesn't count, since the crystal absorbs at or near those wavelengths.", "Sunlight (AM1.5G) offers 33.8 mA/cm² above the band gap of 1.37 eV, of which a film 500 nm thick on a mirror, with no reflection at its front, absorbs 20.3 by direct transitions. With only the radiative loss of a perfect absorber with that gap, a film's efficiency would be 19.9%. With so indirect a gap a real film also absorbs with a phonon's help, as silicon does, and could be far more efficient.", "Spin–orbit coupling, which is left out, narrows the least direct gap by 0.11 eV, and may move the onsets by as much.", "The remaining notes are on the crystal's structure and ground state.", "The crystal's relaxation moved far from the starting structure."]}, "run_times": {"this_property": ["HSE06 single point with band energies (8 atoms, 80 k-points, bands at 8 k-points): 47 s on 16 vCPUs (AMD EPYC).", "r²SCAN+rVV10 single point with independent-particle optics (8 atoms, 96 k-points, 48-point k-mesh for the optics, 98 bands, k·p interpolation between the k-points): 48 s on 4 vCPUs (AMD EPYC).", "r²SCAN+rVV10 single point with independent-particle optics (8 atoms, 96 k-points, 1 k-point for the optics, 13 empty bands): 55 s on 4 vCPUs (AMD EPYC).", "Together these used 19 vCPU-minutes."]}}